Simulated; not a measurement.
{"formula": "Zn2GeSiAs4", "space_group": "I-4", "property": "band gap", "method": {"name": "HSE06, without phonons or spin–orbit coupling, but for the values that name the coupling", "program": "dft", "known_error": "In our tests on 150 semiconductors to which it gave 1 to 4 eV, HSE06 missed the measured gap by 0.3 eV on average, and was up to about 1 eV too narrow in ionic ones."}, "notes": ["In our tests on 16 gaps under 4 eV, HSE06 with the coupling was 0.2 eV narrower than measured on average, and it can be 1 eV narrower in an ionic crystal.", "Coordinates of k are in the reciprocal axes of the conventional cell."], "values": {"band_gap_eV": 1.41, "gap_type": "indirect", "valence_top_at": "Γ", "conduction_bottom_at": "zone-boundary point k = (0.5, 0.5, 0)", "least_direct_gap_eV": 1.52, "least_direct_gap_at": "Γ", "band_gap_with_spin_orbit_eV": 1.34}, "structure": {"cell": {"a": 5.64, "c": 11.06}, "sites": [["Zn", "2a", 0, 0, 0], ["Zn", "2c", 0, 0.5, 0.25], ["Ge", "2b", 0, 0, 0.5], ["Si", "2d", 0, 0.5, 0.75], ["As", "8g", 0.2431, 0.256, 0.6276]], "relaxed_in": "r²SCAN", "starting_structure": "a calculated one from the Open Quantum Materials Database"}, "ground_state": {"method": "r²SCAN", "program": "dft", "energy_above_hull_meV_per_atom": 0, "band_gap_eV": 0.99, "magnetic_order": "none"}, "notes_on_the_results": {"notes": ["The gap with spin–orbit coupling is HSE06's, less the 0.07 eV that the coupling takes from the gap in r²SCAN on this structure."]}, "run_times": {"this_property": ["HSE06 single point with band energies (8 atoms, 5×5×5 k-mesh, bands at 2 k-points): 46 s on 16 vCPUs (AMD EPYC).", "r²SCAN+SOC single point with band energies (8 atoms, 4×4×4 k-mesh, with a search for the band edges): 68 s on 16 vCPUs (AMD EPYC).", "Together these used 30 vCPU-minutes.", "Of these, the runs added for a study of the band edges with spin–orbit coupling used 18 vCPU-minutes."]}}